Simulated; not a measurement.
{"formula": "Mn3O4F2", "space_group": "P1", "property": "effective masses", "method": {"name": "r²SCAN+U without spin–orbit coupling or phonons, as the bare bands' conductivity masses, averaged over each edge's carriers at 300 K", "program": "The DFT code and BoltzTraP2 26.3.1"}, "notes": ["A carrier's mass is the harmonic mean over directions.", "The distance to the next band is the least at one k-point, among the states within 0.1 eV of the edge.", "A density-of-states mass is that of one band with both spins which would hold as many carriers.", "The moments are held in their order, which a real crystal may have lost at 300 K. Another order, even of nearly the same energy, can halve or double a heavy mass.", "These masses can depend strongly on the U, and with the same U two codes differed by a quarter in one of our tests. Real carriers in such a crystal may hop as small polarons, which are left out.", "Coordinates of k are in the reciprocal axes of the conventional cell.", "The remaining notes are on the crystal's structure and ground state.", "In our tests on oxides, the gap in r²SCAN with a U missed measured ones by 0.5 eV on average, and was about as often too wide as too narrow.", "r²SCAN+U can choose the wrong magnetic order, or give one to a crystal that really has none."], "caution": "Some of these results are doubtful; see the notes after them.", "structure": {"cell": {"a": 4.628, "b": 5.406, "c": 7.619, "alpha": 84.32, "beta": 85.11, "gamma": 85.68}, "sites": [["Mn", "1a", 0, 0, 0], ["Mn", "1a", -0.0014, 0.3247, 0.6641], ["Mn", "1a", 0.4625, 0.4749, 0.9859], ["Mn", "1a", 0.4697, 0.1471, 0.3174], ["Mn", "1a", 0.486, 0.8085, 0.669], ["Mn", "1a", 0.9797, 0.6483, 0.3262], ["O", "1a", 0.1756, 0.0162, 0.7672], ["O", "1a", 0.1749, 0.3467, 0.4236], ["O", "1a", 0.1823, 0.6936, 0.0945], ["O", "1a", 0.2768, 0.195, 0.0843], ["O", "1a", 0.3126, 0.5234, 0.7751], ["O", "1a", 0.7862, 0.2805, 0.8958], ["O", "1a", 0.7901, 0.9552, 0.2262], ["O", "1a", 0.7947, 0.6146, 0.5602], ["F", "1a", 0.2961, 0.8528, 0.4244], ["F", "1a", 0.6624, 0.1051, 0.5593], ["F", "1a", 0.6523, 0.4453, 0.2127], ["F", "1a", 0.6932, 0.772, 0.9167]], "relaxed_in": "r²SCAN+U (U = 1.7 eV on Mn)", "starting_structure": "a calculated one from the Materials Project"}, "values": {"electron_mass_mₑ": 2.5, "electron_masses_by_direction_mₑ": {"at 23° from a": 1.4, "at 15° from [1−10]": 3.3, "at 4° from the normal to the ab plane": 5.0}, "electron_density_of_states_mass_mₑ": 1.7, "effective_density_of_conduction_states_at_300_K_per_cm3": 5.4e+19, "conduction_bottom_at": "zone-boundary point k = (0, 0, 0.5)", "distance_to_the_next_conduction_band_of_its_spin_eV": 0.35, "distance_to_the_conduction_bottom_of_the_other_spin_eV": 1.32, "hole_mass_mₑ": 4.1, "hole_masses_by_direction_mₑ": {"at 23° from [101]": 1.9, "at 7° from [10−1]": 8.3, "at 7° from the normal to the ac plane": 15}, "hole_density_of_states_mass_mₑ": 4.9, "effective_density_of_valence_states_at_300_K_per_cm3": 2.7e+20, "valence_top_at": "zone-boundary point k = (0.5, 0, 0)", "distance_to_the_next_valence_band_of_its_spin_eV": 0.24, "distance_to_the_valence_top_of_the_other_spin_eV": 0.51}, "ground_state": {"method": "r²SCAN+U", "program": "dft", "energy_above_hull_meV_per_atom": 42, "magnetic_order": "ferrimagnetic", "kind_of_order_is_decided_in_this_method": false}, "notes_on_the_results": {"notes": ["The gap of these bands, 0.44 eV, is well under HSE06's, 1.42, but HSE06 can overstate the gaps of such compounds, so either may be the nearer.", "The real crystal may be a metal, without these band edges.", "The remaining notes are on the crystal's structure and ground state.", "Another structure of this formula, one from the Materials Project in space group P-1, lies 6 meV per atom below the crystal.", "The magnetic order is undecided, since the lowest states are too close to rank with confidence."], "on_the_method": {"known_error": "We have no test on magnets or on bands as narrow as its holes', whose masses depend strongly on the functional and the U, and whose real carriers often hop as small polarons."}}, "run_times": {"this_property": ["r²SCAN+U single point with band energies, 6 runs (18 atoms, 216 k-points, spin-polarised): from 81 s (bands at 1 k-point) to 2.6 min (bands at 320 k-points) on 16 vCPUs (Intel Xeon), summing to 12 min.", "BoltzTraP2, band interpolation and Boltzmann transport (18 atoms, 5 bands, 680 irreducible k-points): 14 s on 4 vCPUs (AMD EPYC).", "Together these used 3.1 vCPU-hours."]}}